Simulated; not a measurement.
{"formula": "KPdAs", "space_group": "C2/m", "property": "band gap", "method": {"name": "HSE06, without phonons or spin–orbit coupling", "program": "dft", "known_error": "In our tests HSE06 closed several narrow gaps, of up to 0.3 eV, and an optical one of 0.75 eV. A zero can also be false where the real crystal has a lower symmetry."}, "structure": {"cell": {"a": 10.974, "b": 4.42, "c": 7.868, "beta": 127.74}, "sites": [["K", "4i", 0.0685, 0, 0.3522], ["Pd", "4i", 0.2431, 0, 0.099], ["As", "4i", 0.3498, 0, 0.8938]], "relaxed_in": "r²SCAN+rVV10", "starting_structure": "a calculated one from the Alexandria database"}, "values": {"band_gap_eV": 0.0}, "ground_state": {"method": "r²SCAN+rVV10", "program": "dft", "energy_above_hull_meV_per_atom": 36, "band_gap_eV": 0.0, "magnetic_order": "none"}, "run_times": {"this_property": ["HSE06 single point with band energies (6 atoms, 108 k-points, bands at 7 k-points): 21 s on 16 vCPUs (Intel Xeon)."]}}